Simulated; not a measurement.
{"formula": "Y2Pt2Si", "space_group": "C2/c", "property": "orbital make-up of the electronic states", "method": {"name": "r²SCAN, with Löwdin's projections of the states", "program": "our DFT code", "known_error": "In our tests on 61 crystals, our DFT code and VASP agreed within 0.05 eV on a centre and 1 point on a share nine times in ten, but another choice of orbitals often changes a share by 10 to 60% of itself, and typically moves a centre by 0.1 eV, or by 0.3 for an early metal's d and 0.7 for a metal's p."}, "notes": ["Our DFT code projects the states on free atoms' orbitals, made orthogonal by Löwdin's method, and our own script averages over energy, so counts and shares are approximate.", "A shell's centre is the mean energy of the middle 80% of its filled states, over all its element's atoms, and its marks are the means around their 10% and 90% points. Its count includes its share of the bonds, so a formally empty shell has one too.", "Energies are from the Fermi level, and states are counted down to −12 eV, or −17 for Y 4d and Si 3p. A shell may have gaps between its marks, so its centre is a mean and needn't be a level. Weight in a distant band can pull a mark far out, and the centre too.", "Densities of states are of both spins, and are converged to about 5%, except beside narrow peaks and in dips. Those at the Fermi level are averaged over about 0.1 eV, so beside a steep edge they take in its tail.", "The rest of the states lies in shells that aren't named, such as most elements' outer s, or in no orbital, as between the atoms. Most metals' empty p shells aren't projected on, so their neighbours' counts and shares take in part of that weight.", "The d shell of Y is wide enough to take in part of the neighbours' states, so its weight in the filled states and at the Fermi level can be too high.", "These states are calculated without spin–orbit coupling, which would split Pt 5d."], "values": {"filled_shells": {"Y 4d": {"electrons_per_atom": 2.0, "centre_eV": -2.84, "lower_mark_eV": -6.3, "upper_mark_eV": -0.3}, "Pt 5d": {"electrons_per_atom": 8.9, "centre_eV": -4.08, "lower_mark_eV": -5.7, "upper_mark_eV": -2.4}, "Si 3p": {"electrons_per_atom": 3.1, "centre_eV": -3.53, "lower_mark_eV": -6.3, "upper_mark_eV": -0.7}}, "states_at_the_fermi_level_per_eV_per_atom": 0.53, "mean_states_per_eV_per_atom_in_ranges_from_the_fermi_level": {"−1.5 to 0 eV": 0.43, "−0.3 to 0 eV": 0.52, "0 to 0.3 eV": 0.56, "0 to 1.5 eV": 0.7}, "shares_at_the_fermi_level_percent": {"Y 4d": 56, "Si 3p": 13, "Pt 5d": 12, "the rest": 19}, "states_at_the_fermi_level_per_eV_per_atom_of_its_element": {"Y 4d": 0.74, "Pt 5d": 0.16, "Si 3p": 0.35}}, "structure": {"cell": {"a": 9.613, "b": 5.535, "c": 7.733, "beta": 103.78}, "sites": [["Y", "8f", 0.1514, 0.1277, 0.154], ["Pt", "8f", 0.1279, 0.3767, 0.4945], ["Si", "4e", 0, 0.6544, 0.25]], "relaxed_in": "r²SCAN", "starting_structure": "a calculated one from the Alexandria database"}, "ground_state": {"method": "r²SCAN", "program": "our DFT code", "energy_above_hull_meV_per_atom": 102, "magnetic_order": "none"}, "notes_on_the_results": {"notes": ["Within 1.5 eV of the Fermi level the density of states, per eV and atom and averaged over about 0.1 eV, is highest (0.95) at +0.35 eV. Within 1.5 eV of the Fermi level it is lowest (0.19) at −1.30 eV."]}, "run_times": {"this_property": ["Our DFT code, r²SCAN single point with density of states (10 atoms, 320 k-points, 1,764-point k-mesh for the density of states): 27 s on 16 vCPUs (AMD EPYC)."]}}